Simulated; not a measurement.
{"formula": "LaAuSi3", "space_group": "I4mm", "property": "optical response and colour of a metal", "method": {"name": "r²SCAN", "program": "dft", "known_error": "In our tests on 21 metals, its reflectance near 633 nm missed the measured one by 4 percentage points in the median, but by 19 to 28 in copper, TiN and AuAl₂, and in an earlier test by 38 in VN."}, "notes": ["The spectrum is that of independent particles, without local fields or spin–orbit coupling. The free electrons' damping isn't calculated, but taken as 0.1 eV. The transitions between bands are smeared by 0.1 eV, and their lifetimes, which would smooth peaks and dips, are left out.", "A reflectance is a flat surface's at normal incidence, and the colour is that of its mirror reflection in daylight. They and ε are means over polarisations. The film is free-standing and has that mean ε, and the sunlight is AM1.5G. The sphere is far smaller than the wavelength, and a value for a range is a mean over photon energy.", "r²SCAN puts the filled d bands of Au too high, so any transitions from them begin too low, in a true metal by some tenths of an eV. r²SCAN misplaces the f levels of La, so the transitions from or to them are unreliable.", "The lowest plasmon is taken as the first energy at which ε₁ rises through zero with an ε₂ under 2, or under 5 if that zero is sharp. The strongest peak of energy loss can lie far higher. Over 8 eV ε₁ often grazes zero, so the plasmon can be many eV wide, and another zero could have counted. Its energy hasn't been tested against measurement."], "structure": {"cell": {"a": 4.503, "c": 9.461}, "sites": [["La", "2a", 0, 0, 0], ["Au", "2a", 0, 0, 0.3666], ["Si", "2a", 0, 0, 0.6319], ["Si", "4b", 0, 0.5, 0.2439]], "relaxed_in": "r²SCAN", "starting_structure": "a calculated one from the Alexandria database"}, "values": {"unscreened_plasma_energy_of_free_electrons_eV": 5.05, "least_unscreened_plasma_energy_over_polarisations_eV": 3.25, "polarisation_of_plasmon_and_onset": "across c", "lowest_plasmon_eV": 14.33, "interband_onset_eV": null, "reflectance_percent": {"450 nm": 59, "550 nm": 61, "633 nm": 60, "650 nm": 60}, "permittivity_at_633_nm": {"ε1": 0.01, "ε2": 28}, "interband_ε2": {"0.5 eV": 35, "0.75 eV": 36, "1 eV": 36, "1.25 eV": 35, "1.5 eV": 32, "2 eV": 27, "3 eV": 20, "5 eV": 7.5}, "colour_CIELAB": {"L*": 82, "a*": -1, "b*": 1, "C*": 1}, "sunlight_absorbed_by_an_opaque_piece_percent": 38, "daylight_through_a_10_nm_film_percent": 16, "width_of_hyperbolic_range_eV": 0.0, "absorption_of_a_small_sphere_in_water_um2_per_um3": {"400 to 700 nm": 10, "700 to 1350 nm": 3.6}, "mean_interband_ε2_from_800_to_2500_nm": 35}, "ground_state": {"method": "r²SCAN", "program": "dft", "energy_above_hull_meV_per_atom": 97, "magnetic_order": "none"}, "notes_on_the_results": {"notes": ["The free electrons' plasma energy is 5.05 eV (5.7 across c and 3.2 along c). The plasmon is given for light polarised across c, where the crystal conducts best. With the transitions between bands, the lowest plasmon lies at 14.33 eV, where that polarisation's ε₁ rises through zero and ε₂, with the free electrons' part, is 0.80.", "For light polarised across c, the ε₂ of the transitions between bands is already over 1 at 0.3 eV, the lowest energy that is looked at, so no onset is given. A clear window, in which it stays under 1 just above the plasmon, is looked for only where the plasmon lies under 5 eV.", "At 633 nm, by axis, ε is −8.0 + 32i across c and 16 + 21i along c. Depending on the polarisation, it reflects 65% across c and 50% along c, a contrast of 16 points by the unrounded values.", "The absorption of a small sphere of it in water has no strong, clear peak between 0.5 and 5 eV, but rises to 69 μm² per μm³ by 5 eV. The sphere's plasmon needs ε₁ near −3.5 and a small ε₂.", "From 0.53 eV to 2.98 eV, ε₁ is negative for one polarisation and positive for another. But to count as hyperbolic it has to be larger in size than ε₂ in both, and no such range is 0.05 eV wide. Within that stretch it comes nearest at 0.71 eV, where ε is −26 + 53i across c and 11 + 23i along c."]}, "run_times": {"this_property": ["r²SCAN single point with independent-particle optics (5 atoms, 600 k-points, 64 bands, k·p interpolation between the k-points): 52 s on 4 vCPUs (AMD EPYC)."]}}